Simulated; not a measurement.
{"formula": "SrMoO3(HAsO4)·H2O", "space_group": "C2/c", "property": "spin–orbit splittings at the band edges", "method": {"name": "r²SCAN with spin–orbit coupling", "program": "dft", "known_error": "In our tests on 11 semiconductors with no atom heavier than tellurium, r²SCAN's split-off energies were typically 5% under the measured ones (in Carrier and Wei, arXiv:cond-mat/0403409), while its gaps are usually too narrow, and its spin splittings have had only one test against measurement (Sakano et al., arXiv:1205.3005)."}, "notes": ["The bands, and so the gap, were made self-consistent with spin–orbit coupling, with no atom moved.", "The crystal has an inversion, which with time reversal keeps every level twofold, so no band's spins are split.", "Coordinates of k are in the reciprocal axes of the conventional cell.", "The remaining notes are on the crystal's structure and ground state.", "In a wide-gap oxide of Ti, V, Nb, Ta, Mo or W, the gap in r²SCAN is typically 0 to 15% below the measured edge of absorption, by our tests."], "caution": "The crystal's structure or ground state is in some doubt; see the notes after the results.", "structure": {"cell": {"a": 15.667, "b": 9.981, "c": 9.781, "beta": 116.8}, "sites": [["Sr", "8f", 0.0947, 0.2163, 0.1214], ["Mo", "8f", 0.1473, 0.3956, 0.7683], ["H", "8f", 0.0672, 0.1386, 0.6683], ["H", "8f", 0.1187, 0.2668, 0.4558], ["H", "8f", 0.1306, 0.1139, 0.4606], ["As", "8f", 0.2049, 0.0671, 0.8529], ["O", "8f", 0.0594, 0.3093, 0.6111], ["O", "8f", 0.0859, 0.0468, 0.7088], ["O", "8f", 0.0936, 0.1871, 0.3939], ["O", "8f", 0.124, 0.3435, 0.9175], ["O", "8f", 0.113, 0.4376, 0.2421], ["O", "8f", 0.2006, 0.0551, 1.0213], ["O", "8f", 0.2357, 0.2113, 0.8006], ["O", "8f", 0.2562, 0.0721, 0.3267]], "relaxed_in": "r²SCAN", "starting_structure": "a calculated one from the Materials Project"}, "values": {"r²SCAN_gap_without_the_coupling_eV": 3.7, "r²SCAN_gap_with_the_coupling_eV": 3.7, "valence_top_at": "zone-boundary point k = (0.5, 0.5, −0.5)", "conduction_bottom_at": "Γ", "valence_spin_splitting_meV": 0, "valence_spin_splitting_coefficient_α_eV_Å": 0, "conduction_spin_splitting_meV": 0, "conduction_spin_splitting_coefficient_α_eV_Å": 0}, "ground_state": {"method": "r²SCAN", "program": "dft", "energy_above_hull_meV_per_atom": 44, "magnetic_order": "none"}, "notes_on_the_results": {"notes": ["Without the coupling, neither edge is a threefold level that lies clear of the other bands, so no split-off energy is given.", "The remaining notes are on the crystal's structure and ground state.", "The crystal's relaxation moved far from the starting structure."]}, "run_times": {"this_property": ["r²SCAN+SOC single point with band energies (56 atoms, 18 k-points, with a search for the band edges over many further k-points): 42 s on 16 vCPUs (AMD EPYC)."]}}